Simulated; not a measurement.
{"material": "amorphous Ti₃₇Hf₃₂Al₃₁ oxide", "family": "amorphous high-κ oxides", "design": {"base": "Hf", "second": "Ti", "second_percent": 37, "third": "Al", "third_percent": 31, "fourth": null, "fourth_percent": 0, "nitrogen": 0}, "nominal_atomic_percent": {"Al": 10.9, "Hf": 11.25, "O": 64.85, "Ti": 13.01}, "method": "One cell of this glass, which learned potentials quenched from the melt and DFT then relaxed. One cell's values scatter about the glass's. Springs kept the hot anions from pairing. So fast a quench leaves more disorder than a real glass has, and the composition may really crystallise or unmix. VASP then calculated the cells in r²SCAN+rVV10 at one k-point, without spin. A cell counts as relaxed if no force is over 0.15 eV/Å. A learned potential proposes how the ions follow a strain or a field, and directions in which it slides are pinned. That can leave one cell's modulus a fifth too high. The moduli are Voigt's averages, an upper bound. Neighbours are counted within 1.32 times the cation's usual distance to its three nearest anions, and their means are over the cations. The mean bond length averages each kind of bond's median. The formation energy is from the elements' crystals and molecules, whose runs had their own cutoff and k-meshes, with no correction. The electrons' responses are plain r²SCAN's. The spectrum is of independent electrons on a finer mesh, with the empty bands raised by HSE06's shift. Tauc's line is fitted where α is 30,000 to 200,000 per cm, and no gap is given where it ends well below the cells' lowest transitions. The index is at 633 nm, from ε∞ in a finite field, with that spectrum's dispersion.", "check_against_measurements": {"summary": "Against measurements on dense films and bulk glasses of oxides and oxynitrides, this method's mean error, and its root-mean-square error in a change, were: density 1% low and 5% (45 cases); Young's modulus 18% low and 21% (29 cases); index 1% high and 3% (34 cases); dielectric constant κ 3% low and 37% (76 cases); Tauc gap 13% low and 23% (31 cases, and 1 with no value). Over amorphous materials of all sorts, they were 1% high and 2% for 50 bond lengths, and 1% high and 13% for 53 coordination numbers. No formation energy or thermal conductivity was compared.", "properties": {"density": {"bar": "met", "least_change_taken_as_resolved": "12%"}, "Young's modulus": {"bar": "missed, with an error in a change of 21% (23% among films), against a bar of 11% and 64% for predicting no change", "least_change_taken_as_resolved": "26%"}, "refractive index": {"bar": "missed, with an error in a change of 4.1% among films, against a bar of 3.5% and 19% for predicting no change", "least_change_taken_as_resolved": "7%"}, "dielectric constant κ": {"bar": "missed, with an error in a change of 37% (45% among films), against a bar of 15% and 90% for predicting no change", "least_change_taken_as_resolved": "57%"}, "Tauc gap": {"bar": "missed, with an error in a change of 23%, against a bar of 9% and 39% for predicting no change", "least_change_taken_as_resolved": "26%"}, "mean bond length": {"bar": "missed, with an error in a change of 2.7% among films, against a bar of 2% and 22% for predicting no change", "least_change_taken_as_resolved": "4%"}, "mean coordination number": {"bar": "missed, with an error in a change of 13% (15% among films), against a bar of 10% and 69% for predicting no change", "least_change_taken_as_resolved": "17%"}}}, "atoms_in_the_cell": {"Al": 12, "Hf": 11, "O": 66, "Ti": 13}, "density_g_per_cm3": 5.673, "youngs_modulus_gpa": 132.946, "mean_coordination": 5.667, "mean_bond_length_angstrom": 1.969, "formation_energy_ev_per_atom": -3.415, "static_dielectric_constant": 18.424, "refractive_index": 2.099, "tauc_gap_ev": 4.248, "bulk_modulus_gpa": 118.852, "shear_modulus_gpa": 50.605, "electronic_dielectric_constant": 4.23, "hse06_gap_between_levels_at_gamma_ev": 4.113, "failures": [], "structure_from_the_learned_potential": {"cubic_cell_side_angstrom": 10.524, "positions_angstrom": {"Al": [[6.632, 0.873, 5.492], [1.319, 1.715, 0.255], [7.089, 2.772, 1.832], [1.027, 1.075, 3.208], [3.913, 2.054, 5.15], [4.77, 7.945, 4.127], [2.427, 3.83, 2.754], [4.081, 3.315, 0.602], [4.685, 8.951, 6.772], [8.612, 7.756, 1.898], [0.194, 9.532, 1.218], [8.177, 6.807, 8.202]], "Hf": [[2.374, 1.197, 7.618], [7.336, 10.519, 8.141], [1.793, 9.492, 5.227], [7.459, 6.33, 4.514], [0.534, 6.924, 10.158], [9.963, 4.043, 3.53], [8.338, 5.148, 0.603], [7.341, 3.377, 8.642], [0.45, 3.91, 8.665], [6.435, 7.946, 10.182], [10.261, 9.151, 8.071]], "O": [[3.936, 4.716, 2.028], [0.642, 5.118, 6.759], [8.077, 5.213, 9.046], [4.048, 2.366, 6.932], [8.27, 6.061, 2.447], [1.868, 8.131, 8.913], [4.293, 7.942, 10.409], [6.331, 6.929, 8.351], [6.062, 9.882, 9.663], [7.05, 8.659, 1.467], [1.259, 10.039, 7.097], [0.683, 2.229, 7.053], [6.615, 3.908, 3.149], [5.289, 9.43, 3.177], [5.909, 5.032, 5.419], [10.488, 7.498, 1.574], [8.109, 8.674, 8.426], [5.977, 6.188, 0.637], [8.222, 6.41, 6.458], [10.25, 5.086, 10.438], [5.288, 2.381, 1.474], [3.585, 5.15, 7.052], [2.184, 6.505, 0.871], [3.771, 9.984, 8.058], [2.333, 3.051, 8.699], [3.71, 8.908, 5.293], [9.545, 5.752, 4.567], [8.442, 7.179, 0.074], [8.849, 3.458, 2.023], [2.647, 0.901, 5.572], [1.684, 5.622, 8.967], [6.05, 10.104, 6.63], [10.025, 7.053, 8.191], [0.058, 2.486, 9.921], [7.125, 0.926, 1.695], [0.746, 8.368, 3.797], [1.305, 5.268, 3.083], [1.467, 7.462, 6.185], [9.14, 3.415, 7.72], [7.134, 3.595, 0.192], [7.173, 1.492, 9.461], [9.744, 8.615, 5.956], [0.134, 0.288, 4.51], [9.256, 9.489, 2.313], [9.287, 0.342, 7.593], [2.464, 2.806, 1.162], [5.75, 7.55, 5.685], [5.79, 4.322, 7.886], [10.324, 9.137, 10.071], [4.04, 4.738, 9.99], [9.276, 2.852, 4.923], [7.391, 1.786, 6.822], [3.564, 3.505, 4.165], [4.026, 7.434, 7.51], [2.517, 0.074, 3.276], [5.42, 1.547, 4.544], [2.005, 9.094, 1.109], [4.163, 10.488, 0.697], [4.617, 2.269, 9.627], [7.865, 0.097, 4.435], [3.313, 7.759, 2.973], [0.559, 0.739, 1.546], [2.05, 0.492, 9.642], [5.551, 6.459, 3.423], [7.96, 8.148, 3.848], [1.067, 2.796, 3.385]], "Ti": [[1.554, 7.055, 2.571], [5.358, 6.092, 6.975], [4.163, 6.132, 0.628], [3.479, 9.582, 2.149], [9.472, 2.044, 6.538], [5.634, 1.071, 0.079], [7.044, 9.978, 2.741], [3.083, 9.379, 9.67], [2.341, 6.57, 7.539], [4.014, 3.706, 8.2], [5.145, 4.625, 3.721], [9.413, 9.377, 4.348], [10.227, 6.475, 6.165]]}}, "structure_relaxed_by_dft": {"cubic_cell_side_angstrom": 10.509, "positions_angstrom": {"Al": [[6.62, 0.881, 5.481], [1.318, 1.709, 0.254], [7.08, 2.767, 1.836], [1.021, 1.074, 3.202], [3.901, 2.054, 5.146], [4.756, 7.926, 4.114], [2.418, 3.826, 2.757], [4.074, 3.314, 0.603], [4.682, 8.934, 6.744], [8.596, 7.747, 1.885], [0.199, 9.517, 1.208], [8.166, 6.796, 8.186]], "Hf": [[2.369, 1.2, 7.609], [7.325, 10.504, 8.124], [1.781, 9.477, 5.232], [7.444, 6.318, 4.501], [0.532, 6.917, 10.141], [9.948, 4.036, 3.518], [8.309, 5.139, 0.6], [7.322, 3.369, 8.634], [0.442, 3.907, 8.669], [6.429, 7.939, 10.166], [10.241, 9.141, 8.057]], "O": [[3.926, 4.705, 2.029], [0.657, 5.116, 6.754], [8.058, 5.207, 9.029], [4.039, 2.365, 6.926], [8.264, 6.061, 2.45], [1.871, 8.116, 8.894], [4.292, 7.933, 10.403], [6.323, 6.925, 8.343], [6.039, 9.86, 9.622], [7.04, 8.654, 1.465], [1.252, 10.033, 7.095], [0.688, 2.236, 7.032], [6.623, 3.923, 3.149], [5.278, 9.411, 3.178], [5.905, 5.026, 5.418], [10.473, 7.481, 1.572], [8.102, 8.66, 8.406], [5.98, 6.17, 0.634], [8.213, 6.409, 6.443], [10.232, 5.076, 10.417], [5.278, 2.379, 1.477], [3.578, 5.141, 7.045], [2.185, 6.497, 0.87], [3.764, 9.965, 8.027], [2.329, 3.047, 8.701], [3.696, 8.886, 5.271], [9.522, 5.725, 4.568], [8.431, 7.173, 0.073], [8.831, 3.449, 2.009], [2.647, 0.892, 5.564], [1.686, 5.61, 8.968], [6.044, 10.086, 6.604], [10.012, 7.035, 8.179], [0.049, 2.459, 9.897], [7.104, 0.92, 1.689], [0.747, 8.343, 3.793], [1.298, 5.258, 3.076], [1.468, 7.456, 6.181], [9.128, 3.413, 7.715], [7.107, 3.588, 0.192], [7.173, 1.48, 9.459], [9.747, 8.6, 5.941], [0.133, 0.279, 4.498], [9.253, 9.47, 2.311], [9.277, 0.356, 7.597], [2.454, 2.803, 1.162], [5.741, 7.54, 5.668], [5.777, 4.331, 7.885], [10.315, 9.109, 10.054], [4.034, 4.742, 9.988], [9.261, 2.845, 4.911], [7.365, 1.79, 6.822], [3.548, 3.507, 4.167], [4.025, 7.425, 7.498], [2.507, 0.073, 3.263], [5.412, 1.559, 4.529], [2.0, 9.077, 1.101], [4.163, 10.467, 0.692], [4.624, 2.275, 9.616], [7.847, 0.101, 4.425], [3.32, 7.737, 2.945], [0.556, 0.735, 1.541], [2.064, 0.497, 9.628], [5.54, 6.444, 3.411], [7.939, 8.147, 3.842], [1.061, 2.793, 3.381]], "Ti": [[1.549, 7.044, 2.562], [5.349, 6.081, 6.97], [4.163, 6.131, 0.648], [3.47, 9.568, 2.142], [9.463, 2.047, 6.539], [5.646, 1.065, 0.086], [7.022, 9.96, 2.754], [3.094, 9.367, 9.646], [2.333, 6.559, 7.539], [4.0, 3.704, 8.198], [5.137, 4.612, 3.725], [9.408, 9.352, 4.332], [10.215, 6.465, 6.152]]}}, "run_times": ["melt and quench on the learned potential PET-MAD-S 1.6 (with VASP's single points, to correct its pressure), 6 runs (97 to 102 atoms): 3,248 to 3,753 s each on 4 vCPUs (Intel Xeon).", "r²SCAN+rVV10 relaxation in VASP, 6 runs (97 to 102 atoms): 338 to 1,537 s each on 16 vCPUs (AMD EPYC, Intel Xeon).", "r²SCAN response to a field in VASP, 4 runs (97 to 102 atoms): 1,204 to 1,875 s each on 16 vCPUs (AMD EPYC, Intel Xeon).", "r²SCAN+rVV10 force constants in VASP, 4 runs (97 to 102 atoms): 550 to 913 s each on 16 vCPUs (AMD EPYC).", "r²SCAN+rVV10 elastic constants in VASP, 6 runs (97 to 102 atoms): 938 to 2,250 s each on 16 vCPUs (AMD EPYC, Intel Xeon).", "HSE06 levels in VASP, 4 runs (97 to 102 atoms): 154 to 289 s each on 16 vCPUs (AMD EPYC, Intel Xeon).", "r²SCAN optical spectrum in VASP, 4 runs (97 to 102 atoms): 454 to 847 s each on 16 vCPUs (AMD EPYC, Intel Xeon)."]}